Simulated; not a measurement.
{"formula": "Zr2Ag4Zn3", "space_group": "Fmmm", "property": "electric field gradients and quadrupole couplings", "method": {"name": "r²SCAN", "program": "dft", "known_error": "In our tests on 74 crystals, 83 quadrupole couplings of various elements lay typically 10% from the measured ones, and within 25% four times in five, though small ones can be far off."}, "notes": ["The gradients are for atoms at rest. Vzz is the tensor's principal value of largest size. A coupling is the size of eQVzz/h, for the isotope's tabulated quadrupole moment Q (Stone, IAEA, INDC(NDS)-0833, 2021). A site's number counts its element's sites in the structure's order."], "caution": "Some of these results are doubtful; see the notes after them.", "values": {"sites": {"Zr": {"Vzz_1e21_V_per_m2": 2.99, "asymmetry": 0.95, "isotope": "91Zr", "quadrupole_coupling_size_MHz": 12.7, "highest_NQR_line_MHz": 3.39}, "Ag": {"Vzz_1e21_V_per_m2": 5.14, "asymmetry": 0.69}, "Zn1": {"Vzz_1e21_V_per_m2": -3.81, "asymmetry": 0.45, "Vzz_axis": "along a", "isotope": "67Zn", "quadrupole_coupling_size_MHz": 11.2, "highest_NQR_line_MHz": 3.25}, "Zn2": {"Vzz_1e21_V_per_m2": -3.26, "asymmetry": 0.31, "Vzz_axis": "at 55° to its shortest bond (to Zn)", "isotope": "67Zn", "quadrupole_coupling_size_MHz": 9.6, "highest_NQR_line_MHz": 2.83}}}, "structure": {"cell": {"a": 5.006, "b": 8.999, "c": 13.497}, "sites": [["Zr", "8i", 0, 0, 0.3777], ["Ag", "16m", 0, 0.1573, 0.1736], ["Zn", "4a", 0, 0, 0], ["Zn", "8e", 0.25, 0.25, 0]], "relaxed_in": "r²SCAN", "starting_structure": "a guess, made by putting other elements into another crystal's structure, and relaxing or resizing it with learned potentials"}, "ground_state": {"method": "r²SCAN", "program": "dft", "energy_above_hull_meV_per_atom": 3, "magnetic_order": "none"}, "notes_on_the_results": {"notes": ["At Zr and Ag, a coarser mesh of k-points may change the gradient by up to a quarter, or by 0.04 × 10²¹ V/m² where it is small.", "Where the asymmetry is near 1, Vzz's sign and axis say little."]}, "run_times": {"this_property": ["r²SCAN single point with electric field gradients, 2 runs (9 atoms): 13 s (1,372 k-points) and 25 s (2,592 k-points) on 16 vCPUs (AMD EPYC)."]}}